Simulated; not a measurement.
{"formula": "Li2HgSiTe4", "space_group": "I-42m", "property": "relaxed structure and formation energy", "method": {"name": "r²SCAN+rVV10", "program": "dft"}, "notes": ["A learned potential took the relaxation's first steps, and DFT finished it. No distortion of lower symmetry was looked for, except any that an order of spins or orbitals brings, so the crystal may be unstable against one.", "The values with spin–orbit coupling rest on a further run, with no atom moved. All the others leave it out.", "The hull is built from a list of measured and predicted phases of these elements, in the same method. Most of those were relaxed by a learned potential and then loosely by DFT, which in a few left the potential's cell as it was.", "Without spin–orbit coupling, a narrow gap in r²SCAN+rVV10 of a compound of Sb, Te, Hg or Tl can be too wide as well as too narrow.", "With spin–orbit coupling a gap in r²SCAN+rVV10 is usually too narrow, so it needn't be nearer the real one than the gap without."], "values": {"formation_energy_eV_per_atom": -0.514, "energy_above_hull_meV_per_atom": 12, "cohesive_energy_eV_per_atom": 2.87, "band_gap_eV": 1.18, "gap_is_direct": true, "least_direct_gap_eV": 1.18, "density_g_per_cm3": 5.22, "volume_Å3_per_atom": 29.94, "magnetic_order": "none", "formation_energy_with_spin_orbit_eV_per_atom": -0.512, "band_gap_with_spin_orbit_eV": 0.94, "least_direct_gap_with_spin_orbit_eV": 0.94, "dimensions_of_bonding": 3, "is_polar": false, "nearest_neighbours_Å": {"Si–Te": 2.52, "Li–Te": 2.7, "Hg–Te": 2.86}, "neighbours": {"Li": "4 Te at 2.70 Å [LiTe₄ tetrahedron]", "Hg": "4 Te at 2.86 Å [HgTe₄ tetrahedron, angles 107 to 114°]", "Si": "4 Te at 2.52 Å [SiTe₄ tetrahedron, angles 104 to 113°]", "Te": "1 Si at 2.52 Å, 2 Li at 2.70 Å and 1 Hg at 2.86 Å"}, "lowest_mixture_of_other_formulas": [{"formula": "Hg2SiTe4", "space_group": "I-4", "share_of_atoms": 0.438, "formation_energy_eV_per_atom": -0.147, "structure_is_by_analogy": true}, {"formula": "Li2Te", "space_group": "Fm-3m", "share_of_atoms": 0.281, "formation_energy_eV_per_atom": -1.178, "structure_is_from": "the Materials Project"}, {"formula": "LiSiTe2", "space_group": "P-1", "share_of_atoms": 0.25, "formation_energy_eV_per_atom": -0.521, "structure_is_by_analogy": true}, {"formula": "Te", "share_of_atoms": 0.031}], "energy_above_that_mixture_meV_per_atom": 12}, "structure": {"cell": {"a": 6.192, "c": 12.497}, "sites": [["Li", "4d", 0, 0.5, 0.25], ["Hg", "2a", 0, 0, 0], ["Si", "2b", 0, 0, 0.5], ["Te", "8i", 0.226, 0.226, 0.3753]], "relaxed_in": "r²SCAN+rVV10", "before_relaxation": {"source": "a calculated one, made by putting other elements into a structure from the Materials Project or the Crystallography Open Database and relaxing it with the learned potential PET-OMat", "space_group": "I-42m", "cell": {"a": 6.279, "c": 12.674}, "sites": [["Li", "4d", 0, 0.5, 0.25], ["Hg", "2a", 0, 0, 0], ["Si", "2b", 0, 0, 0.5], ["Te", "8i", 0.2252, 0.2252, 0.3753]]}}, "notes_on_the_results": {"notes": ["Through its 4 Te, Li shares corners with 4 Li (Li–Te–Li 108°), 4 Hg and 4 Si. Through its 4 Te, Hg shares corners with 8 Li and 4 Si. Through its 4 Te, Si shares corners with 8 Li and 4 Hg.", "The formation energy is relative to bcc Li, solid Hg, diamond Si and trigonal Te.", "Another structure of this formula, one from our own calculations in space group I-4, lies 3 meV per atom below the crystal, which counts as a tie, and its volume is about 2% larger.", "No moments survive from a start with parallel spins.", "The band gap is direct, at Γ."], "on_the_method": {"known_error": "On compounds with a large volume per atom in our tests, it missed measured formation enthalpies by 0.06 eV per atom and volumes by 1.7% on average. Its competing phases and elements may have used any of our builds. Put on one zero, their energies agreed within 0.13 meV per atom in nine of ten, but about one magnetic run in fifty ended in another state."}}, "run_times": {"relaxation_and_ground_state": ["The learned potential PET-MAD, first guess at the structure, which DFT may not use (8 atoms): 42 s on 4 vCPUs (Intel Xeon).", "r²SCAN+rVV10 single point, 3 runs (8 atoms): from 7 s (32 k-points) to 20 s (36 k-points, spin-polarised) on 4 vCPUs, summing to 36 s.", "r²SCAN+rVV10 relaxation (8 atoms, 36 k-points, 5 steps): 13 s on 4 vCPUs (Intel Xeon 6975P-C).", "r²SCAN+rVV10 single point with band energies, 3 runs (8 atoms, 36 k-points): from 6 s (bands at 10 k-points) to 9 s (bands at 49 k-points) on 4 vCPUs (AMD EPYC), summing to 22 s.", "r²SCAN+rVV10+SOC single point with band energies (8 atoms, 32 k-points, bands at 7 k-points): 11 s on 4 vCPUs (AMD EPYC).", "r²SCAN+rVV10+SOC single point with band energies (8 atoms, 32 k-points, with a search for the band edges over many further k-points): 8 s on 16 vCPUs (Intel Xeon).", "Together these used 10 vCPU-minutes."]}}